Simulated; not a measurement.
{"fragment": "CH3C(CH2)CH2", "formula": "C4H7", "face": "η₂-CuAl(001)", "about": "Part of a network of reactions for the thermal atomic layer deposition of CuAl on itself. The slab was cut from the crystal at rev-vdW-DF2's lattice (a = 12.064, b = 4.085, c = 6.914 Å), and is 11.3 Å thick, with its lowest 70% of atoms held and Al and Cu outermost. That cell is monoclinic, with β = 124.9°. In rev-vdW-DF2 it had the lowest surface energy of 43 endings of 6 low-index faces that aren't polar, each in its smallest cell, at chemical potentials midway between those of the film's equilibria with its two neighbouring solids. In rev-vdW-DF2's tests of this slab with Cl, CO and an adatom, a finer k-mesh than the energies' moved an energy of adsorption by up to 0.02 eV (1.6%), a wider cell (where the site was the same) by 0.01 eV (1.1%), and more held layers by 0.05 eV (3.6%), where the percentages are of those energies' mean size. The film is taken to be this form of the crystal, though it may grow in another, or be amorphous.", "method": "Plane-wave PAW DFT. rev-vdW-DF2 made the structures and vibrations, from starts that learned potentials proposed, and r²SCAN+rVV10, optB88-vdW and RPBE are single points on those structures. optB88-vdW is close kin to rev-vdW-DF2, so their agreement shows little, and RPBE has no dispersion, so it binds large fragments too weakly. A star marks what is adsorbed. Each fragment is alone in its cell on a clean face, where a film that grows is crowded and rough. Energies are electronic, with no zero-point energy unless they say so. The slab is Al60Cu55, with its lowest 80 atoms held, in a cell of 1.23 nm² by 30 Å, with a dipole correction. Its k-mesh is 2×2 shifted for structures and 3×3 shifted for energies, which are extrapolated from a Gaussian smearing of 0.2 eV. Each energy had a search for lower electronic states. rev-vdW-DF2's also tested for a magnet, and the other methods have spin only where it found one. Free molecules and solids were relaxed in rev-vdW-DF2 too, in cells and meshes of their own, and each method has one cutoff for them and the slab. Atoms count as bonded within 1.22 times the sum of their covalent radii plus 0.1 Å, and hollows of different stacking aren't told apart. Wavenumbers are with the slab held still, so by the reduced mass the stretch of a bond to one of its atoms is too low, by up to about half where that atom is much the lighter.", "search": "The learned potential PET-MAD relaxed 112 starts, which were made by docking it at random sites. It then tried 64 changes to the lowest. Another learned potential relaxed 144 more starts. DFT relaxed 4 of the proposed structures.", "known_errors": ["Against 9 binding energies of H, O and small molecules on Ru, Rh and Ir, derived from measurements, the mean absolute error was 0.33 eV (29% of the mean size) in rev-vdW-DF2, 0.49 (43%) in r²SCAN+rVV10, 0.33 (29%) in optB88-vdW and 0.29 (25%) in RPBE. In rev-vdW-DF2, all of them were too strong. RPBE's error is mostly that of NH₃ and two alkanes, which it binds too weakly or not at all. In rev-vdW-DF2, 7 differences between them of over 0.2 eV (0.61 on average) were 25% off, and 100% had the right sign. So rev-vdW-DF2 missed our pass mark (0.2 eV and 25%, with differences under 50% off and 85% right in sign). Trends between faces are barely tested. No measured case had a halogen, a precursor or a large ligand, or was on Mo or a compound.", "A random 75 early fragments were searched again, about three times as hard and from another seed. In rev-vdW-DF2 that found a state over 0.1 eV lower (3% of a mean formation energy) in 6 of them, by at most 0.8 eV. The larger ones among them had had about 50 to 65 starts on PET-MAD, where later ones have 112."], "formation_energy_eV": {"reaction": "4 CH4(g) → CH3C(CH2)CH2* + 4.5 H2(g)", "rev-vdW-DF2": 2.34, "r²SCAN+rVV10": 2.67, "optB88-vdW": 2.22, "RPBE": 3.55, "range": "1.33 eV, 49% of their mean size (0.45 eV without RPBE)", "signs": "agree"}, "in_rev-vdW-DF2": {"bonded": "C to 1 Al (×2)", "bonds_to_the_slab_Å": {"C1–Al(s)": [2.17], "C5–Al(s)": [2.15]}, "own_bonds_Å": {"C1–C4": 1.41, "C4–C5": 1.42, "C4–C8": 1.5}, "bader_charge_e": -0.8, "bader_charges_e": {"C1": -0.47, "C4": 0.0, "C5": -0.48, "C8": 0.0}, "work_function_eV": {"clean": 4.09, "with_it": 3.64}, "largest_move_of_a_slab_atom_Å": 0.42, "wavenumbers_cm-1": "81 86 129 144 172 287 306 411 423 554 686 738 785 845 911 966 979 1032 1037 1310 1331 1343 1401 1422 1442 1474 2914 2969 2983 2990 2996 3061 3063", "poses_and_their_eV_above_it_on_the_structures_mesh": [["C to 1 Al (×2)", 0.0], ["C to 1 Al (×3)", 0.2], ["C to 1 Al (×2)", 0.28]], "structure_Å": "C1 0.00 0.00 2.30; H2 -0.31 1.05 2.40; H3 0.99 -0.21 2.72; C4 -1.00 -0.97 2.52; C5 -2.38 -0.75 2.27; H6 -3.07 -1.44 2.78; H7 -2.73 0.29 2.28; C8 -0.58 -2.33 3.00; H9 -0.61 -2.32 4.11; H10 -1.25 -3.13 2.65; H11 0.46 -2.57 2.71; Al(s) 0.47 0.16 0.18; Al(s) -2.77 -1.35 0.24"}, "run_times": ["a search for a fragment's poses with the learned potential PET-MAD (126 atoms): 645 s on 16 vCPUs (AMD EPYC).", "relaxations with a learned potential, and not DFT (126 atoms): 26 s on one shared H100.", "rev-vdW-DF2 relaxation of a slab, 5 runs (115 to 126 atoms): 109 to 167 s each on 16 vCPUs (AMD EPYC, Intel Xeon).", "rev-vdW-DF2 single point on a slab, with a search for lower electronic states, 3 runs (115 to 126 atoms): 36 to 608 s each on 16 vCPUs (AMD EPYC, Intel Xeon).", "r²SCAN+rVV10 single point on a slab, with a search for lower electronic states, 2 runs (115 to 126 atoms): 228 to 431 s each on 16 vCPUs (AMD EPYC, Intel Xeon).", "optB88-vdW single point on a slab, with a search for lower electronic states, 2 runs (115 to 126 atoms): 129 to 135 s each on 16 vCPUs (Intel Xeon).", "RPBE single point on a slab, with a search for lower electronic states, 2 runs (115 to 126 atoms): 80 to 85 s each on 16 vCPUs (AMD EPYC).", "rev-vdW-DF2 force constants of an adsorbate by finite differences in the DFT code, 2 runs (126 atoms): 935 to 1,078 s each on 16 vCPUs (AMD EPYC)."]}